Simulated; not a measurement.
{"formula": "PtSi3As2", "space_group": "P1", "property": "piezoelectric response", "method": {"name": "r²SCAN, from the Berry phases and stresses of strained cells, the Born charges and the vibrations at Γ, at 0 K", "program": "dft", "known_error": "In our tests of r²SCAN on three crystals like wurtzite, d₃₃ was 2 to 20% from the measured one, and a soft crystal's coefficients, or those whose electrons' and atoms' parts largely cancel, can be much further off."}, "notes": ["The coefficients are the independent ones of one domain, in Voigt's notation, with x along a and y in the plane of a and b. e is for a held strain, and d for a free crystal. Both change sign in the inverted crystal.", "The values leave out spin–orbit coupling."], "caution": "Some of these results are doubtful; see the notes after them.", "structure": {"cell": {"a": 4.981, "b": 5.672, "c": 8.334, "alpha": 91.86, "beta": 93.25, "gamma": 108.06}, "sites": [["Pt", "1a", 0, 0, 0], ["Pt", "1a", 0.1417, 0.277, 0.428], ["Si", "1a", 0.1945, 0.7468, 0.8361], ["Si", "1a", 0.3239, 0.0518, 0.2341], ["Si", "1a", 0.4845, 0.312, 0.6563], ["Si", "1a", 0.7251, 0.6182, 0.102], ["Si", "1a", 0.8125, 0.2491, 0.1872], ["Si", "1a", 0.8188, 0.9044, 0.5021], ["As", "1a", 0.3373, 0.4081, 0.9124], ["As", "1a", 0.4394, 0.6853, 0.3144], ["As", "1a", 0.6402, 0.9866, 0.7515], ["As", "1a", 0.9402, 0.5613, 0.5942]], "relaxed_in": "r²SCAN", "starting_structure": "a calculated one from the Alexandria database"}, "values": {"largest_longitudinal_e_C_per_m2": 0.53, "largest_longitudinal_d_pC_per_N": 2.6, "largest_shear_d_pC_per_N": 4.1, "size_of_hydrostatic_d_pC_per_N": 0.8, "largest_longitudinal_g_mV_m_per_N": 13.7, "largest_thickness_coupling_k2_percent": 0.6, "largest_shear_thickness_coupling_k2_percent": 0.5, "largest_clamped_film_e31f_C_per_m2": 0.26, "largest_harvesting_figure_GPa": 0.36, "e_C_per_m2": {"e11": 0.06, "e12": -0.06, "e13": 0.02, "e14": 0.0, "e15": 0.06, "e16": -0.19, "e21": 0.08, "e22": -0.49, "e23": 0.1, "e24": 0.13, "e25": 0.02, "e26": 0.03, "e31": -0.05, "e32": -0.01, "e33": 0.16, "e34": -0.24, "e35": 0.12, "e36": 0.06}, "d_pC_per_N": {"d11": 0.3, "d12": -0.2, "d13": 0.0, "d14": -0.5, "d15": 0.6, "d16": -2.0, "d21": 1.1, "d22": -2.5, "d23": 0.7, "d24": 0.7, "d25": -0.4, "d26": 1.0, "d31": -0.6, "d32": -0.5, "d33": 1.4, "d34": -3.3, "d35": 0.6, "d36": 0.0}}, "ground_state": {"method": "r²SCAN", "program": "dft", "energy_above_hull_meV_per_atom": 0, "magnetic_order": "none"}, "notes_on_the_results": {"notes": ["Elastic constants, with the atoms free and no field: C₁₁ = 178, C₁₂ = 70.8, C₁₃ = 90.2, C₂₂ = 243, C₂₃ = 56.0, C₃₃ = 202, C₄₄ = 78.8, C₅₅ = 107 and C₆₆ = 96.3 GPa, among others.", "The longitudinal e is largest in size along (x, y, z) = (0.00, −0.95, 0.31), at +0.53 C/m². Of that, +0.53 comes from the electrons with the atoms held, and 0.00 from the atoms' shifts.", "A plate's most nearly longitudinal thickness vibration has a coupling k² of up to 0.6%, with the plate's normal along (x, y, z) = (−0.12, 0.96, −0.25). Along it, the static permittivity with the cell held is 21.2, and the stiffness against stretching is 252 GPa. A shear thickness vibration's k² is up to 0.5%, with the normal along (x, y, z) = (0.33, 0.69, 0.64). Its motion is along (x, y, z) = (−0.35, 0.82, −0.44), with an e of 0.32 C/m² in size and a stiffness at zero field of 99.7 GPa. The static permittivity along that normal is 20.6.", "In a film that its substrate holds in the plane, the transverse coefficient e₃₁,f, which is the charge on its faces for a stretch in the plane, is up to 0.26 C/m² in size, with the film's normal along (x, y, z) = (0.08, −0.87, 0.49). With that normal, e₃₁,f is −0.26 C/m² for a stretch along (x, y, z) = (0.88, −0.17, −0.45), against −0.18 for one across that. Of the −0.26, −0.16 comes from the electrons with the atoms held, and −0.10 from the atoms' shifts, to which the vibration at 350 cm⁻¹ (85% Si and 13% As, by kinetic energy) gives −0.08. The harvesting figure e₃₁,f²/ε is up to 0.36 GPa, with the normal along (x, y, z) = (0.06, −0.88, 0.47), where the film's relative permittivity is 21.2.", "In size, the largest longitudinal d is 2.6 pC/N, along (x, y, z) = (−0.16, 0.96, −0.24). The largest voltage coefficient g of a plate with electrodes on its faces, which is d over the free crystal's permittivity, both along its normal, is 13.7 mV m/N, along (x, y, z) = (−0.12, 0.97, −0.22). The largest shear coefficient of any cut is 4.1 pC/N in size, with the field along (x, y, z) = (0.00, 0.43, 0.90), and the shear in a plane that contains the field. The hydrostatic coefficient, which is the polarisation that an equal pressure on all sides gives, is 0.8 pC/N in size.", "A run warned that its k-mesh is coarse for the Berry phase, since the states at two neighbouring points overlap by only 0.79. So e and the figures that follow from it may be off, by an amount that we haven't tested.", "The remaining notes are on the crystal's structure and ground state.", "At its size, the gap in r²SCAN is typically 20 to 40% too narrow, by our tests, and can be under half the real one."]}, "run_times": {"this_property": ["r²SCAN DFPT Γ-point phonons, permittivity and Born charges with their ground state (12 atoms, 120 k-points, further k-points of its own for the field's response): 4.0 min on 16 vCPUs (AMD EPYC).", "r²SCAN single point with Berry-phase polarisation, 13 runs (12 atoms, 432 k-points): 29 to 45 s each on 16 vCPUs (AMD EPYC), summing to 7.7 min.", "Together these used 3.1 vCPU-hours."]}}